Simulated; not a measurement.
{"material": "amorphous SiO₂/largely crystalline HfO₂ with an oxide layer of 75% Sr and 25% Eu", "family": "dipole layers between amorphous silica and largely crystalline hafnia", "design": {"dopant": "Eu", "codopant": "Sr", "share": 75}, "added_cations_1e14_per_cm2": {"Eu": 1.81, "Sr": 5.44}, "method": "Learned potentials made this structure. NEP89 quenched the two films, and PET-MAD relaxed them, and then, with every mass set to 25 u, melted the middle of the stack at 5000 K, held it at 3200 K for 4.5 ps, cooled it to 1400 K in 9 ps and then to 100 K, and relaxed it. r²SCAN in VASP at 420 eV (PAW, Γ point, dipole correction) then relaxed it for up to 12 steps, towards 0.12 eV/Å. Atoms tagged 0 stayed where the potentials put them, and those tagged 2 moved as one body. A threshold shift is the vacuum step of a blank, which is the same stack with a layer of HfO₂, less this stack's. The learned potential is poor for open 4f shells, so it melted Y in place of Eu, and only the DFT relaxation tells the two apart. There Eu is trivalent, with its 4f electrons held in the core, so their levels are left out of the gap. Our DFT code has no PAW file of Eu, Gd or Yb with 4f in the core, so VASP calculated these cells. The undoped ones are our DFT code's.", "check_against_measurements": "This method missed its check: for six elements, differences between mean shifts were 0.32 V off, where 0.25 was allowed and predicting no change gives 0.44. That supports a large change's direction, and not its size. The other quantities are unchecked. No measured shift was compared for Eu. Measured with Sr alone, in other stacks: the most negative of five caps of unknown dose (Kirsch et al., Applied Physics Letters, 2008), whose shifts were 0.25 to 0.6 V in size (Sivasubramani et al., VLSI Symposium 2007).", "limits": "There is no silicon channel, gate metal or fixed charge, and the layer was put at the interface by hand. The potentials have no explicit long-range electrostatics. PET-MAD's energies favour large dipoles more than r²SCAN's do, so it probably exaggerates differences between layers. The slab's free faces can set its gap. The melt's height is fixed by an assumed volume for each oxide, which the added thickness mostly repeats.", "note": "This is one small glass. Its step scatters from glass to glass by 0.6 to 1.2 V, depending on the layer, so only the mean of many is a prediction. A state's shares are of its weight inside VASP's PAW spheres, and another division would give other shares.", "zero_of_the_shifts": "The blank only adds HfO₂ to HfO₂, which should shift nothing, yet its vacuum step lies 0.26 ± 0.05 V from that of the stack with no layer, for an unknown cause. So the zero of these shifts is unsure by about that much, and those from the blank were mostly more negative than the measured ones.", "threshold_shift_of_all_cells_V": {"mean": -1.008, "standard_error": 0.083, "cells": 128, "mean_from_the_stack_with_no_layer": -0.743}, "r2SCAN": {"vacuum_step_hafnia_less_silica_eV": -1.096, "slab_gap_eV": 4.27, "highest_filled_state_shares": {"O": 0.88, "Si": 0.0, "Hf": 0.06, "Eu": 0.05, "Sr": 0.01}, "lowest_empty_state_shares": {"O": 0.15, "Si": 0.0, "Hf": 0.84, "Eu": 0.0, "Sr": 0.0}, "threshold_shift_V": -0.075, "largest_force_left_eV_per_angstrom": 0.06, "dopants": {"Eu": {"effective_coordination_number": 5.57, "oxygen_bond_angstrom": 2.32, "share_of_its_oxygens_on_Si": 0.36, "share_of_its_oxygens_on_Hf": 0.73}, "Sr": {"effective_coordination_number": 5.28, "oxygen_bond_angstrom": 2.558, "share_of_its_oxygens_on_Si": 0.38, "share_of_its_oxygens_on_Hf": 0.71}}, "Si_O_Si_bridges": 44, "oxygens_on_one_Si": 8, "O_O_bonds": 0}, "structure_from_the_learned_potentials": {"cell_angstrom": [10.5, 10.5, 29.0], "elements": "O O O O O Si Si O O O O O O O Si O O Si O O O Si Si Si Si O O Si O O O Si O Si O O O O O O O Si O O O Si O Si O O Si Si O O Si O Si O O Si Si O O O Si O Si O O Si O Si Hf Hf Hf Hf Hf O O O O Hf O O Hf O Hf Hf Hf O O O O Hf O Hf O O O O O O O O O O O O O O O Hf Hf O Hf O Hf O O O Hf O Hf O O O O Hf O Hf O Hf Hf Hf O O O O O O O O O Hf Eu O O O Sr O O O O O Sr O Sr Sr Sr Eu Sr", "tags": "11101111001111100001111010001011000001101101100001000001001011000110000121212121212221212211122211122221221121121221221211112211111121221221221111111111111111111", "positions_angstrom": [[3.206, 8.652, 13.228], [2.404, 7.934, 10.687], [2.082, 4.632, 10.119], [6.349, 4.383, 5.785], [7.021, 8.977, 9.351], [1.66, 5.655, 13.767], [1.396, 3.883, 11.396], [5.931, 5.626, 12.142], [3.03, 7.819, 6.138], [0.044, 4.913, 8.516], [10.353, 0.199, 10.115], [5.409, 3.083, 13.067], [8.577, 9.789, 11.717], [8.182, 5.263, 10.736], [2.002, 8.288, 12.251], [4.617, 9.996, 6.306], [5.6, 1.878, 5.792], [1.66, 4.864, 8.572], [2.139, 3.711, 7.54], [2.093, 4.338, 12.807], [7.484, 7.573, 11.555], [5.404, 1.953, 11.903], [2.479, 8.995, 9.461], [7.954, 4.515, 6.05], [6.846, 6.141, 10.946], [3.749, 8.804, 8.486], [10.024, 2.492, 7.471], [2.183, 3.877, 5.919], [5.723, 2.585, 10.4], [4.959, 3.397, 7.865], [1.272, 6.89, 12.763], [8.876, 3.873, 11.18], [3.728, 3.622, 5.489], [8.817, 10.15, 6.186], [9.662, 0.844, 5.454], [1.021, 2.878, 5.324], [1.15, 9.013, 8.484], [6.308, 0.7, 12.223], [6.345, 6.52, 9.426], [2.187, 6.271, 7.977], [10.372, 4.312, 11.641], [2.811, 1.395, 10.666], [5.723, 0.973, 8.264], [9.453, 8.336, 9.81], [2.512, 10.37, 10.32], [6.803, 7.678, 8.336], [1.872, 5.429, 5.51], [10.202, 9.527, 8.968], [5.679, 7.827, 7.167], [3.812, 1.508, 11.926], [5.149, 3.364, 6.237], [10.038, 2.383, 5.843], [9.385, 9.998, 7.687], [8.171, 4.303, 7.665], [5.798, 0.552, 6.682], [3.464, 1.976, 9.322], [9.48, 3.697, 8.413], [8.848, 3.365, 5.303], [9.944, 1.064, 12.834], [4.233, 8.568, 6.972], [8.069, 8.741, 10.58], [9.076, 3.02, 9.817], [7.244, 10.468, 6.302], [8.555, 5.945, 5.533], [9.135, 7.288, 6.252], [1.535, 2.292, 11.114], [5.021, 2.247, 8.985], [8.223, 7.359, 7.611], [0.26, 7.228, 6.43], [1.817, 6.752, 6.466], [8.934, 8.699, 5.451], [10.138, 10.455, 11.732], [0.972, 1.389, 23.26], [4.477, 5.059, 19.519], [3.567, 3.139, 22.176], [9.446, 8.385, 19.266], [8.815, 6.639, 22.152], [3.862, 3.125, 19.958], [2.45, 4.888, 21.88], [8.93, 6.532, 19.992], [7.695, 4.89, 21.868], [2.503, 3.054, 17.952], [4.938, 3.143, 23.649], [7.38, 10.133, 23.686], [6.232, 1.387, 23.272], [7.384, 8.533, 18.739], [3.568, 6.641, 22.173], [6.332, 2.21, 16.61], [8.813, 10.139, 22.151], [2.124, 3.136, 23.697], [2.414, 1.155, 18.74], [0.361, 5.508, 14.706], [3.282, 8.215, 17.813], [6.232, 4.889, 23.269], [10.182, 3.138, 23.627], [0.976, 4.886, 23.262], [10.128, 1.634, 18.063], [5.96, 8.164, 16.492], [1.126, 3.363, 19.467], [4.977, 1.395, 21.69], [4.977, 8.389, 21.689], [7.381, 6.639, 23.683], [2.122, 6.639, 23.689], [3.567, 9.916, 20.152], [7.696, 8.388, 21.865], [10.224, 1.392, 21.671], [5.976, 0.743, 15.309], [8.99, 3.261, 20.052], [10.225, 8.393, 21.672], [4.27, 2.103, 17.236], [0.774, 9.6, 19.328], [6.234, 8.386, 23.267], [8.167, 1.723, 18.989], [7.38, 3.14, 23.685], [0.976, 8.39, 23.26], [6.231, 2.039, 19.006], [3.565, 10.142, 22.172], [4.936, 10.142, 23.644], [8.077, 2.68, 14.945], [2.121, 10.14, 23.693], [2.319, 8.329, 19.533], [3.225, 4.919, 17.978], [4.463, 1.123, 19.358], [5.857, 6.083, 18.613], [10.183, 6.64, 23.627], [4.936, 6.64, 23.649], [8.975, 10.444, 19.953], [5.455, 8.156, 18.451], [3.627, 6.754, 20.09], [6.99, 4.104, 13.895], [7.933, 3.237, 17.511], [10.29, 4.946, 19.54], [8.813, 3.14, 22.152], [0.605, 1.136, 19.653], [2.449, 1.391, 21.877], [10.224, 4.887, 21.674], [1.595, 3.048, 16.222], [2.451, 8.393, 21.879], [4.975, 4.894, 21.689], [0.861, 6.886, 19.213], [10.18, 10.145, 23.626], [7.696, 1.388, 21.874], [9.405, 8.278, 17.259], [7.734, 9.294, 16.619], [7.852, 0.752, 13.662], [0.664, 9.271, 12.253], [8.239, 9.289, 14.722], [7.82, 0.657, 17.227], [7.608, 5.676, 17.041], [5.819, 3.924, 15.617], [8.051, 3.22, 12.363], [3.01, 5.863, 14.643], [7.571, 5.884, 14.524], [5.219, 10.164, 18.196], [9.274, 7.336, 13.579], [10.033, 4.935, 17.569], [1.527, 6.347, 16.788], [4.024, 10.152, 16.151], [5.065, 7.183, 13.835], [9.85, 3.099, 16.338], [3.606, 3.373, 14.647]]}, "structure_after_r2SCAN": {"cell_angstrom": [10.5, 10.5, 29.0], "elements": "O O O O O Si Si O O O O O O O Si O O Si O O O Si Si Si Si O O Si O O O Si O Si O O O O O O O Si O O O Si O Si O O Si Si O O Si O Si O O Si Si O O O Si O Si O O Si O Si Hf Hf Hf Hf Hf O O O O Hf O O Hf O Hf Hf Hf O O O O Hf O Hf O O O O O O O O O O O O O O O Hf Hf O Hf O Hf O O O Hf O Hf O O O O Hf O Hf O Hf Hf Hf O O O O O O O O O Hf Eu O O O Sr O O O O O Sr O Sr Sr Sr Eu Sr", "tags": "11101111001111100001111010001011000001101101100001000001001011000110000121212121212221212211122211122221221121121221221211112211111121221221221111111111111111111", "positions_angstrom": [[3.188, 8.648, 13.31], [2.468, 7.927, 10.705], [2.109, 4.622, 10.099], [6.349, 4.383, 5.785], [7.017, 8.974, 9.345], [1.683, 5.564, 13.668], [1.387, 3.846, 11.332], [5.964, 5.539, 12.118], [3.03, 7.819, 6.138], [0.044, 4.913, 8.516], [10.353, 0.186, 10.118], [5.463, 2.943, 12.994], [8.608, 9.749, 11.705], [8.2, 5.256, 10.697], [2.035, 8.265, 12.268], [4.617, 9.996, 6.306], [5.6, 1.878, 5.792], [1.66, 4.864, 8.572], [2.139, 3.711, 7.54], [2.129, 4.266, 12.715], [7.474, 7.544, 11.524], [5.364, 1.878, 11.796], [2.481, 8.973, 9.463], [7.954, 4.515, 6.05], [6.85, 6.11, 10.917], [3.749, 8.804, 8.486], [10.024, 2.492, 7.471], [2.183, 3.877, 5.919], [5.664, 2.624, 10.356], [4.959, 3.397, 7.865], [1.307, 6.849, 12.725], [8.886, 3.862, 11.143], [3.728, 3.622, 5.489], [8.817, 10.15, 6.186], [9.662, 0.844, 5.454], [1.021, 2.878, 5.324], [1.15, 9.013, 8.484], [6.233, 0.572, 11.969], [6.333, 6.506, 9.408], [2.187, 6.271, 7.977], [10.379, 4.312, 11.602], [2.758, 1.378, 10.6], [5.723, 0.973, 8.264], [9.452, 8.322, 9.795], [2.486, 10.343, 10.316], [6.803, 7.678, 8.336], [1.872, 5.429, 5.51], [10.202, 9.527, 8.968], [5.679, 7.827, 7.167], [3.748, 1.53, 11.865], [5.149, 3.364, 6.237], [10.038, 2.383, 5.843], [9.385, 9.998, 7.687], [8.171, 4.303, 7.665], [5.798, 0.552, 6.682], [3.429, 1.922, 9.249], [9.48, 3.697, 8.413], [8.848, 3.365, 5.303], [9.984, 1.032, 12.84], [4.233, 8.568, 6.972], [8.067, 8.722, 10.569], [9.085, 2.993, 9.797], [7.244, 10.468, 6.302], [8.555, 5.945, 5.533], [9.135, 7.288, 6.252], [1.467, 2.266, 11.005], [4.984, 2.234, 8.956], [8.223, 7.359, 7.611], [0.26, 7.228, 6.43], [1.817, 6.752, 6.466], [8.934, 8.699, 5.451], [10.166, 10.425, 11.737], [0.991, 1.326, 22.926], [4.465, 5.0, 19.217], [3.586, 3.076, 21.841], [9.392, 8.341, 18.987], [8.834, 6.576, 21.817], [3.878, 3.054, 19.632], [2.47, 4.824, 21.545], [8.93, 6.46, 19.665], [7.714, 4.827, 21.533], [2.509, 2.986, 17.705], [4.957, 3.08, 23.314], [7.399, 10.07, 23.351], [6.251, 1.324, 22.937], [7.3, 8.454, 18.473], [3.587, 6.578, 21.838], [6.337, 2.185, 16.375], [8.832, 10.076, 21.816], [2.143, 3.073, 23.362], [2.408, 1.079, 18.455], [0.362, 5.348, 14.561], [3.22, 8.173, 17.543], [6.251, 4.826, 22.934], [10.201, 3.075, 23.292], [0.996, 4.823, 22.928], [10.127, 1.578, 17.767], [5.856, 8.07, 16.237], [1.124, 3.279, 19.2], [4.996, 1.332, 21.355], [4.996, 8.326, 21.354], [7.4, 6.576, 23.348], [2.142, 6.576, 23.354], [3.595, 9.83, 19.816], [7.716, 8.325, 21.53], [10.243, 1.329, 21.336], [5.893, 0.727, 15.081], [9.011, 3.203, 19.752], [10.244, 8.33, 21.338], [4.256, 2.064, 16.98], [0.741, 9.531, 19.016], [6.253, 8.323, 22.932], [8.187, 1.69, 18.68], [7.399, 3.077, 23.35], [0.995, 8.327, 22.925], [6.237, 1.941, 18.663], [3.584, 10.079, 21.837], [4.955, 10.079, 23.309], [7.952, 2.632, 14.787], [2.141, 10.076, 23.358], [2.274, 8.282, 19.272], [3.184, 4.865, 17.72], [4.472, 1.042, 19.005], [5.802, 6.047, 18.317], [10.202, 6.577, 23.292], [4.955, 6.577, 23.314], [8.946, 10.364, 19.647], [5.343, 8.09, 18.204], [3.649, 6.719, 19.768], [6.952, 4.101, 13.759], [7.948, 3.205, 17.28], [10.341, 4.894, 19.256], [8.832, 3.077, 21.818], [0.61, 1.073, 19.339], [2.468, 1.328, 21.542], [10.244, 4.824, 21.34], [1.645, 2.929, 15.967], [2.47, 8.33, 21.544], [4.994, 4.83, 21.355], [0.885, 6.799, 18.981], [10.199, 10.082, 23.291], [7.715, 1.325, 21.539], [9.326, 8.218, 17.006], [7.607, 9.241, 16.436], [7.745, 0.697, 13.526], [0.691, 9.236, 12.247], [8.105, 9.175, 14.551], [7.816, 0.62, 16.921], [7.677, 5.676, 16.918], [5.785, 3.943, 15.449], [8.055, 3.169, 12.287], [3.025, 5.785, 14.547], [7.63, 5.831, 14.422], [5.221, 10.092, 17.836], [9.289, 7.291, 13.501], [10.078, 4.907, 17.311], [1.561, 6.342, 16.587], [3.923, 10.065, 15.778], [5.116, 7.089, 13.92], [9.887, 3.106, 15.983], [3.617, 3.252, 14.508]]}, "run_times": ["melt and quench of 2 cells with the learned potential PET-MAD, 64 runs (161 atoms): 1,931 to 5,747 s each on 4 vCPUs (AMD EPYC, Intel Xeon).", "r²SCAN relaxation in VASP, 128 runs (161 atoms): 1,063 to 5,224 s each on 16 vCPUs (AMD EPYC, Intel Xeon).", "HSE06 single point in VASP, 4 runs (161 atoms): 1,303 to 2,457 s each on 16 vCPUs (AMD EPYC, Intel Xeon)."]}